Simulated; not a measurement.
{"formula": "TaRu2", "space_group": "Cmmm", "property": "Bader charges", "method": {"name": "r²SCAN, with Bader's analysis of the density", "program": "our DFT code", "known_error": "In our tests on over 100 crystals, our DFT code's and VASP's mean charges of an element differed by 0.01 e in the median, and by about 0.3 e at most, in perchlorates, where our DFT code's match a calculation with all the electrons."}, "notes": ["Sites are numbered by element in the order of the structure's list, and are given only where an element's atoms differ by 0.05 e or more.", "A Bader charge is not an oxidation state: in a salt it's usually smaller, and in an alloy it also counts how the atoms share the space.", "Our own script averages the atoms' charges, and gives any maximum of the density on a bond between two like atoms of a non-metal or metalloid to those atoms.", "Electrons between the atoms, as in an electride, count as an atom's unless the density has a maximum there.", "The values leave out spin–orbit coupling."], "values": {"mean_charges_e": {"Ta": 1.29, "Ru": -0.65}, "charges_of_unlike_sites_e": {"Ru1": -0.48, "Ru2": -0.56, "Ru3": -0.77}, "mean_basin_volumes_Å3": {"Ta": 13.0, "Ru": 15.9}}, "structure": {"cell": {"a": 3.908, "b": 12.121, "c": 3.788}, "sites": [["Ta", "4i", 0, 0.3461, 0], ["Ru", "2a", 0, 0, 0], ["Ru", "2c", 0.5, 0, 0.5], ["Ru", "4j", 0, 0.1641, 0.5]], "relaxed_in": "r²SCAN", "starting_structure": "a calculated one from the Open Quantum Materials Database"}, "ground_state": {"method": "r²SCAN", "program": "our DFT code", "energy_above_hull_meV_per_atom": 90, "magnetic_order": "none"}, "notes_on_the_results": {"notes": ["The remaining notes are on the crystal's structure and ground state.", "Another structure of this formula, one from Alexandria in space group Pnma, lies 49 meV per atom below the crystal."]}, "run_times": {"this_property": ["Our DFT code, r²SCAN single point with Bader charges (6 atoms, 972 k-points): 19 s on 4 vCPUs (Intel Xeon)."]}}